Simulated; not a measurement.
{"formula": "Sc2MnRh9", "space_group": "P4/mmm", "property": "electric field gradients and quadrupole couplings", "method": {"name": "r²SCAN", "program": "dft", "known_error": "In our tests on 74 crystals, none a known magnet or with a U, 83 quadrupole couplings lay typically 10% from the measured ones, but small ones can be far off, and in four salts with nearly degenerate d orbitals Fe's Mössbauer splittings were mostly 1.6 to 3 times too large."}, "notes": ["The gradients are for atoms at rest. Vzz is the tensor's principal value of largest size. A coupling is the size of eQVzz/h, for the isotope's tabulated quadrupole moment Q (Stone, IAEA, INDC(NDS)-0833, 2021). A site's number counts its element's sites in the structure's order.", "The remaining notes are on the crystal's structure and ground state.", "r²SCAN can give a metal moments that are too large, or that the real one lacks, and can choose the wrong order."], "caution": "Some of these results are doubtful; see the notes after them.", "values": {"sites": {"Sc": {"Vzz_1e21_V_per_m2": 0.04, "asymmetry": 0.9, "Vzz_axis": "at right angles to c", "isotope": "45Sc", "quadrupole_coupling_size_MHz": 0.225, "highest_NQR_line_MHz": 0.044}, "Mn": {"Vzz_1e21_V_per_m2": 0.32, "asymmetry": 0.69, "isotope": "55Mn", "quadrupole_coupling_size_MHz": 2.57, "highest_NQR_line_MHz": 0.715}, "Rh1": {"Vzz_1e21_V_per_m2": -1.21, "asymmetry": 0.33}, "Rh2": {"Vzz_1e21_V_per_m2": -6.14, "asymmetry": 0.12}, "Rh3": {"Vzz_1e21_V_per_m2": -6.58, "asymmetry": 0.01}, "Rh4": {"Vzz_1e21_V_per_m2": -3.26, "asymmetry": 0.14}}}, "structure": {"cell": {"a": 3.862, "c": 11.623}, "sites": [["Sc", "2g", 0, 0, 0.3322], ["Mn", "1a", 0, 0, 0], ["Rh", "1c", 0.5, 0.5, 0], ["Rh", "2e", 0, 0.5, 0.5], ["Rh", "2h", 0.5, 0.5, 0.3304], ["Rh", "4i", 0, 0.5, 0.1592]], "relaxed_in": "r²SCAN", "starting_structure": "a calculated one from the Alexandria database"}, "ground_state": {"method": "r²SCAN", "program": "dft", "energy_above_hull_meV_per_atom": 13, "magnetic_order": "antiferromagnetic"}, "notes_on_the_results": {"notes": ["At Sc, a coarser mesh of k-points changes the gradient by 27%.", "At Mn, Rh1, Rh2, Rh3 and Rh4, a coarser mesh of k-points may change the gradient by up to a quarter, or by 0.04 × 10²¹ V/m² where it is small.", "The gradients are those of the magnetic state, whose order, uneven filling of the orbitals or slight distortion can give a site a gradient or an asymmetry that the structure's symmetry forbids. Where it makes a site's atoms differ, the largest is given. Vzz runs from −3.26 to −3.02 at Rh4. An NQR line leaves out the hyperfine field of that order, which would split it.", "Where the asymmetry is near 1, Vzz's sign and axis say little."]}, "run_times": {"this_property": ["r²SCAN single point with electric field gradients, 2 runs (24 atoms, spin-polarised): 57 s (320 k-points) and 84 s (528 k-points) on 16 vCPUs (AMD EPYC)."]}}